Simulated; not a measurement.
{"formula": "Ca2AlTaO6", "space_group": "P2_1/c", "property": "the electronic and static permittivities, Born charges and optical vibrations at Γ", "method": {"name": "the dielectric response, starting from the crystal as relaxed in HSEsol", "program": "our DFT code", "run_in": "HSEsol", "by_quantity": ["birefringence: HSEsol, of the electrons alone, at long wavelengths; in size", "refractive index: HSEsol, of the electrons alone, at long wavelengths"], "in_general": "Perturbation theory gives the electronic permittivity and, except in most magnets, the Born charges. Where it can't take the ground state's functional, another stands in. Harmonic vibrations give the ions' part. Against measurements, r²SCAN's electronic permittivity was typically 5% off (HSE06's 2%), at worst 31% high or 66% low, and the top frequency 3%. Across 120 crystals, r²SCAN's static permittivity was typically 4% off below 20, and 21% above. Our DFT code gives the electrons' response and force constants. A repeat uses VASP. Our own scripts take slopes where runs give only forces or Berry phases, impose symmetry and sum rules, find the modes, and apply Gonze and Lee's formulas.", "caveats": ["Our DFT code calculated the response to a field and the vibrations at Γ by perturbation theory in HSEsol, for the relaxed crystal. The force constants come from a coarser k-mesh than usual, and are corrected by the change that r²SCAN shows between the two. The field's k-mesh was a little too coarse. So the response is corrected by two thirds of the change that r²SCAN shows from that mesh to a converged one, since HSE06's electronic permittivity changed by about that share in our tests.", "Those differ slightly, which adds to the error of any difference between the runs, and can by itself fail a check."]}, "values": {"electronic_permittivity": 3.84, "static_permittivity": 20.3, "refractive_index": 1.959, "birefringence": 0.013, "lowest_optical_vibration_at_Γ_in_cm⁻¹": 108, "highest_vibration_at_Γ_without_the_longitudinal_shift_in_cm⁻¹": 875, "highest_vibration_at_Γ_with_the_longitudinal_shift_in_cm⁻¹": 875}, "structure": {"cell": {"a": 5.32, "b": 5.386, "c": 9.227, "beta": 125.06}, "sites": [["Ca", "4e", 0.2411, 0.0369, 0.749], ["Al", "2a", 0, 0, 0], ["Ta", "2d", 0.5, 0, 0.5], ["O", "4e", 0.1697, 0.2166, 0.4623], ["O", "4e", 0.2452, 0.7087, 0.4616], ["O", "4e", 0.3181, 0.017, 0.2453]], "relaxed_in": "HSEsol", "starting_structure": "a calculated one from the Open Quantum Materials Database"}, "notes_on_the_results": {"notes": ["Our DFT code calculated the response to a field and the vibrations at Γ by perturbation theory in HSEsol, for the relaxed crystal. The force constants come from a coarser k-mesh than usual, and are corrected by the change that r²SCAN shows between the two. The field's k-mesh was a little too coarse. So the response is corrected by two thirds of the change that r²SCAN shows from that mesh to a converged one, since HSE06's electronic permittivity changed by about that share in our tests. Uncorrected, its mean is 3.81.", "Electronic permittivity ε∞, with the ions held: 3.83 along b, and from 3.82 to 3.87 in the plane of a and c, with a mean of 3.84. Well below the gap and above the vibrations, the mean gives a refractive index of 1.959, and the birefringence is 0.013.", "Born charges in e, as means over directions: Ca +2.44, Al +3.75, Ta +6.07, O1 −2.44 (principal values −3.65, −1.85 and −1.84), O2 −2.46 (principal values −3.72, −1.85 and −1.81), O3 −2.45 (principal values −3.68, −1.92 and −1.76).", "Static permittivity, with the ions free and the cell held: 20.5 along b, and from 19.3 to 21.2 in the plane of a and c, with a mean of 20.3. Of the 16.5 that the ions add to the mean, 2.55 comes from the vibration at 278 cm⁻¹ (kinetic energy 62% O and 32% Ta), 2.23 from that at 277 cm⁻¹ (61% O and 29% Ta) and 1.94 from that at 286 cm⁻¹ (71% O and 20% Ta). The lowest vibration that adds 0.1 or more is at 112 cm⁻¹ (69% Ta and 23% Ca), and adds 0.12. The polar vibrations' mean frequency, weighted by what each adds and taken over inverse squares, is 252 cm⁻¹.", "Optical vibrations at Γ, without the longitudinal shift, run from 108 to 875 cm⁻¹, and number 57. The lowest one's kinetic energy is 68% Ta, 19% Ca and 11% O, and the highest one's 100% O. With the field that a long polar wave brings, the polar vibrations reach 816 cm⁻¹ at most, so the highest frequency is still the 875 of one that isn't polar."]}, "run_times": {"this_calculation": ["Our DFT code, HSEsol DFPT Γ-point phonons with their ground state (20 atoms, 24 k-points): 19 min on 16 vCPUs (AMD EPYC).", "Our DFT code, r²SCAN DFPT Γ-point phonons with their ground state, 2 runs (20 atoms): 18 s (24 k-points) and 24 s (48 k-points) on 16 vCPUs (AMD EPYC).", "Our DFT code, HSEsol single point (20 atoms, 12 k-points): 15 s on 16 vCPUs (AMD EPYC).", "Our DFT code, HSEsol DFPT permittivity and Born charges with their ground state (20 atoms, 12 k-points): 2.5 min on 16 vCPUs (AMD EPYC).", "Our DFT code, r²SCAN DFPT permittivity and Born charges with their ground state (20 atoms, 12 k-points): 18 s on 16 vCPUs (AMD EPYC).", "Our DFT code, r²SCAN DFPT permittivity and Born charges with their ground state (20 atoms, 48 k-points, further k-points of its own for the field's response): 23 s on 16 vCPUs (Intel Xeon).", "Together these used 6.1 vCPU-hours."]}}